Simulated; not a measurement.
{"formula": "Th2RhB10", "space_group": "Pbam", "property": "relaxed structure and formation energy", "method": {"name": "r²SCAN", "program": "our DFT code", "known_error": "On alloys and other crystals with few anions or none in our tests, it missed measured formation enthalpies by 0.05 eV per atom and volumes by 1.5% on average. Its competing phases and elements may have used any of our builds. Put on one zero, their energies agreed within 0.13 meV per atom in nine of ten, but about one magnetic run in fifty ended in another state."}, "notes": ["A learned potential took the relaxation's first steps, and DFT finished it. No distortion of lower symmetry was looked for, except any that an order of spins or orbitals brings, so the crystal may be unstable against one.", "The values with spin–orbit coupling rest on a further run, with no atom moved. All the others leave it out. In our tests on ThN and ThTe, the coupling raised the formation energy by 0.01 eV per atom in our DFT code, but by 0.06 and 0.03 in VASP.", "The hull is built from a list of measured and predicted phases of these elements, in the same method. Most of those were relaxed by a learned potential and then loosely by DFT, which in a few left the potential's cell as it was.", "In our tests the cohesive energies of 22 transition metals missed by 0.4 eV per atom on average, and a compound carries its elements' errors in proportion.", "In our tests the cohesive energies of Th to Cm missed by up to 1 eV per atom.", "The states at the Fermi level are averaged over about 0.1 eV.", "A label such as B1 counts that element's sites, in the structure's order.", "The formation energy is relative to fcc Th, fcc Rh and α-rhombohedral B.", "Our list of phases has no other structure of this formula, so none was compared.", "Thorium has no stable isotope, so this crystal is radioactive."], "values": {"formation_energy_eV_per_atom": -0.659, "energy_above_hull_meV_per_atom": 0, "cohesive_energy_eV_per_atom": 6.75, "band_gap_eV": 0.0, "states_at_fermi_level_per_eV_per_atom": 0.18, "unenhanced_sommerfeld_coefficient_mJ_per_K2_per_mol_of_atoms": 0.41, "density_g_per_cm3": 8.17, "volume_Å3_per_atom": 10.55, "magnetic_order": "none", "formation_energy_with_spin_orbit_eV_per_atom": -0.654, "band_gap_with_spin_orbit_eV": 0.0, "states_at_fermi_level_with_spin_orbit_per_eV_per_atom": 0.17, "dimensions_of_bonding": 3, "is_polar": false, "nearest_neighbours_Å": {"B–B": 1.66, "Rh–B": 2.22, "Th–B": 2.91}, "neighbours": {"Th": "20 B at 2.91 to 3.06 Å, 2 Rh at 3.11 Å and 3 Th (2 at 3.87 and 1 at 3.88 Å)", "Rh": "8 B (2 at 2.22, 4 at 2.23 and 2 at 2.24 Å) and 4 Th at 3.11 Å", "B1": "4 B (1 at 1.67, 1 at 1.77 and 2 at 1.78 Å), 1 Rh at 2.22 Å and 4 Th (2 at 2.97 and 2 at 3.00 Å)", "B2": "4 B (1 at 1.68, 1 at 1.77 and 2 at 1.80 Å), 1 Rh at 2.24 Å and 4 Th (2 at 2.97 and 2 at 2.99 Å)", "B3": "5 B (1 at 1.67, 2 at 1.76 and 2 at 1.77 Å) and 4 Th (2 at 2.95 and 2 at 2.98 Å)", "B4": "4 B at 1.66 to 1.80 Å, 1 Rh at 2.23 Å and 4 Th (1 at 2.91, 1 at 2.93 and 2 at 3.06 Å)"}, "lowest_mixture_of_other_formulas": [{"formula": "ThB6", "space_group": "Pm-3m", "share_of_atoms": 0.538, "formation_energy_eV_per_atom": -0.528, "structure_is_from": "the Materials Project"}, {"formula": "ThRhB4", "space_group": "I4/mmm", "share_of_atoms": 0.462, "formation_energy_eV_per_atom": -0.723, "structure_is_by_analogy": true}], "energy_above_that_mixture_meV_per_atom": -42}, "structure": {"cell": {"a": 5.721, "b": 11.435, "c": 4.195}, "sites": [["Th", "4g", 0.2033, 0.364, 0], ["Rh", "2b", 0, 0, 0.5], ["B", "4h", 0.0533, 0.1924, 0.5], ["B", "4h", 0.1187, 0.543, 0.5], ["B", "4h", 0.1375, 0.6973, 0.5], ["B", "8i", 0.2165, 0.1187, 0.1983]], "relaxed_in": "r²SCAN", "before_relaxation": {"source": "a calculated one from the Alexandria database", "space_group": "Pbam", "cell": {"a": 5.729, "b": 11.449, "c": 4.198}, "sites": [["Th", "4g", 0.2021, 0.3635, 0], ["Rh", "2b", 0, 0, 0.5], ["B", "4h", 0.0542, 0.1927, 0.5], ["B", "4h", 0.1178, 0.5432, 0.5], ["B", "4h", 0.1368, 0.6976, 0.5], ["B", "8i", 0.2177, 0.1191, 0.198]]}}, "notes_on_the_results": {"notes": ["The relaxed crystal is itself among the listed phases, one built by analogy with a form of Th₂CoB₁₀.", "No moments survive from a start with parallel spins."]}, "run_times": {"relaxation_and_ground_state": ["The learned potential PET-MAD, first guess at the structure, which DFT may not use (26 atoms): 15 s on 4 vCPUs (AMD EPYC).", "Our DFT code, r²SCAN single point, 2 runs (26 atoms): 17 s (126 k-points, light settings) and 22 s (32 k-points, spin-polarised) on 4 vCPUs (Intel Xeon).", "Our DFT code, r²SCAN single point, 2 runs (26 atoms): 14 s (126 k-points, spin-polarised, light settings) and 17 s (324 k-points) on 16 vCPUs (Intel Xeon).", "Our DFT code, r²SCAN relaxation (26 atoms, 140 k-points, 6 steps): 17 s on 16 vCPUs (Intel Xeon).", "Our DFT code, r²SCAN single point with band energies (26 atoms, 180 k-points, bands at 156 k-points): 22 s on 16 vCPUs (Intel Xeon).", "Our DFT code, r²SCAN single point with density of states (26 atoms, 64 k-points, 512-point k-mesh for the density of states): 13 s on 16 vCPUs (Intel Xeon).", "Our DFT code, r²SCAN+SOC single point with density of states (26 atoms, 64 k-points, 512-point k-mesh for the density of states): 55 s on 16 vCPUs (Intel Xeon).", "Together these used 40 vCPU-minutes."]}}